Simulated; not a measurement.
{"formula": "Zr2OsPtBi2", "space_group": "I-42d", "property": "Mössbauer parameters", "of": {"nucleus": "189Os"}, "method": {"name": "r²SCAN", "program": "dft", "known_error": "These runs use's own PAW data, which differ from the ground state's."}, "notes": ["The parameters are for atoms at rest. Velocities are for the γ ray of 36.2 keV. The coupling is eQVzz, for the ground level's tabulated quadrupole moment Q of +860 mb (Stone, IAEA, INDC(NDS)-0833, 2021).", "The isomer shift is against a source of ¹⁸⁹Ir, from the density at the nucleus by a straight line that is fitted to the measured shifts of 5 sites. So few sites, none of them in an alloy, make the known error itself unsure, and three of them are complex ions, which we calculated in salts of our own choice. We haven't compared this nucleus's calculated couplings with measured ones.", "Spin–orbit coupling is left out, which can move the gradients at and beside Os, Pt and Bi. In our tests it moved some heavy elements' by next to nothing, and Bi's in Bi₂Se₃ by over half.", "The remaining notes are on the crystal's structure and ground state.", "Without spin–orbit coupling, the gap in r²SCAN of a compound of Pb, Bi or Po can be far wider than the real one, as it is in PbTe and Bi₂Te₃."], "values": {"sites": {"Os": {"isomer_shift_mm_per_s": 0.15, "quadrupole_coupling_mm_per_s": 0.67, "Vzz_1e21_V_per_m2": 0.95, "asymmetry": 0, "Vzz_axis": "along c"}}}, "structure": {"cell": {"a": 6.478, "c": 12.929}, "sites": [["Zr", "8d", 0.2459, 0.25, 0.125], ["Os", "4a", 0, 0, 0], ["Pt", "4b", 0, 0, 0.5], ["Bi", "8d", 0.7566, 0.25, 0.125]], "relaxed_in": "r²SCAN", "starting_structure": "a calculated one from the Open Quantum Materials Database"}, "ground_state": {"method": "r²SCAN", "program": "dft", "energy_above_hull_meV_per_atom": 0, "magnetic_order": "none"}, "notes_on_the_results": {"notes": ["By Löwdin's projections in the DFT code, Os's d orbitals hold 7.33 electrons, and dxy + dx²−y² − (dxz + dyz)/2 − dz² is +0.02, with z along the axis of Vzz. These counts move charge from anions to cations, so they compare only between sites with like neighbours, and to about 0.03 electron. A positive imbalance makes Vzz more positive, but uneven p orbitals, which aren't counted, often outweigh it."]}, "run_times": {"this_property": ["r²SCAN single point with electric field gradients (12 atoms, 147 k-points): 30 s on 4 vCPUs (Intel Xeon).", "r²SCAN single point (12 atoms, 147 k-points): 15 s on 4 vCPUs (AMD EPYC).", "Together these used 3.0 vCPU-minutes."]}}